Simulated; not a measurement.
{"formula": "AgBi5Nb4O18", "space_group": "Cm", "property": "Bader charges", "method": {"name": "r²SCAN, with Bader's analysis of the density", "program": "our DFT code", "known_error": "In our tests on over 100 crystals, our DFT code's and VASP's mean charges of an element differed by 0.01 e in the median, and by about 0.3 e at most, in perchlorates, where our DFT code's match a calculation with all the electrons."}, "notes": ["Sites are numbered by element in the order of the structure's list, and are given only where an element's atoms differ by 0.05 e or more.", "A Bader charge is not an oxidation state: in a salt it's usually smaller, and in an alloy it also counts how the atoms share the space.", "Our own script averages the atoms' charges, and gives any maximum of the density on a bond between two like atoms of a non-metal or metalloid to those atoms.", "The values leave out spin–orbit coupling.", "The remaining notes are on the crystal's structure and ground state.", "r²SCAN puts Cu's and Ag's filled d levels too high, so such a compound's gap is typically 0.8 to 1.5 eV too narrow, and can close.", "With spin–orbit coupling a gap in r²SCAN is usually too narrow, so it needn't be nearer the real one than the gap without."], "structure": {"cell": {"a": 5.502, "b": 25.062, "c": 5.548, "beta": 90.82}, "sites": [["Ag", "2a", 0.0002, 0, -0.0003], ["Bi", "2a", 0.4825, 0, 0.538], ["Bi", "4b", 0.0414, 0.3008, 0.5609], ["Bi", "4b", 0.4865, 0.2999, 0.0598], ["Nb", "4b", 0.0022, 0.0837, 0.4867], ["Nb", "4b", 0.5, 0.0849, 0.9927], ["O", "2a", 0.0877, 0, 0.4424], ["O", "2a", 0.4477, 0, 0.9347], ["O", "4b", 0.0815, 0.3434, 0.9502], ["O", "4b", 0.222, 0.0917, 0.1744], ["O", "4b", 0.2238, 0.4317, 0.2484], ["O", "4b", 0.2465, 0.2506, 0.2743], ["O", "4b", 0.2783, 0.2494, 0.7763], ["O", "4b", 0.2974, 0.4339, 0.7417], ["O", "4b", 0.3153, 0.0841, 0.6621], ["O", "4b", 0.4452, 0.343, 0.4717]], "relaxed_in": "r²SCAN", "starting_structure": "a calculated one from the Materials Project"}, "values": {"mean_charges_e": {"Ag": 0.72, "Bi": 1.99, "Nb": 2.85, "O": -1.23}, "charges_of_unlike_sites_e": {"O1": -1.29, "O2": -1.28, "O3": -1.2, "O4": -1.2, "O5": -1.22, "O6": -1.24, "O7": -1.23, "O8": -1.21, "O9": -1.26, "O10": -1.2}, "mean_basin_volumes_Å3": {"Ag": 16.3, "Bi": 18.5, "Nb": 9.2, "O": 13.2}}, "ground_state": {"method": "r²SCAN", "program": "our DFT code", "energy_above_hull_meV_per_atom": 10, "magnetic_order": "none"}, "run_times": {"this_property": ["Our DFT code, r²SCAN single point with Bader charges (28 atoms, 100 k-points): 31 s on 16 vCPUs (AMD EPYC)."]}}